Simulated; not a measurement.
{"subject": "Diffusion of one Mg adatom at an A step (with a square microfacet) of Cu(111)", "series": ["Adatoms at an A step (with a square microfacet) of Cu(111), in which the adatom changes", "Mg adatoms at an A step (with a square microfacet) of metals' close-packed faces, in which the substrate's metal changes"], "substrate": "The cell has Cu₈₀ and one adatom, in 10.07 × 10.38 Å at 90°, and is 23.7 Å high. It was cut from the fcc crystal (a = 3.561 Å in r²SCAN+rVV10), with close-packed rows along x, and its lowest 40 atoms are held. The slab is the vicinal (3 2 2) face, whose straight steps have no kinks and lie only four or five rows apart. The clean slab was relaxed in each semilocal method, also from one random shake, which found nothing lower by over 0.02 eV. No other reconstruction was tried, whatever the real face does.", "method": {"r²SCAN+rVV10": "Plane-wave PAW in the DFT code, with a cutoff of 450 eV (the middle of a smooth one), 3 × 3 k-points centred on Γ, Gaussian smearing of 0.15 eV extrapolated to zero, and a dipole correction. Sites and saddles were run without spin, unless a test of each found a lower magnetic state. Each site and saddle is converged to 0.03 eV/Å on DFT's own forces, and each saddle's DFT curvature along its path is negative or nearly zero, unless a doubt says otherwise. Forces had an SCF tolerance of 1e-6 eV an atom, which is looser than the default. Each energy had the default, and the program's search for lower electronic states.", "PBEsol": "Converged in the same way at its own lattice constant (+0.1%), with a cutoff of 420 eV. Its points began at r²SCAN+rVV10's, and it had no search of its own for other sites or paths.", "RPBE": "Converged in the same way at its own lattice constant (+3.2%), with a cutoff of 420 eV. Its points began at r²SCAN+rVV10's, and it had no search of its own for other sites or paths.", "search": "The learned potential PET-MAD-S v1.6.0, corrected to this case's 25 r²SCAN+rVV10 points, proposed the structures. From 18 unlike places it found 5 sites and traced 3 paths between sites, and 1 exchange with one surface atom, of which DFT followed the lowest if it came within about 0.6 eV of the hops. Every energy here is DFT's, but which sites a saddle joins, and the stability of each point in other directions, rest on that corrected potential.", "left_out": "The energies have no zero-point or thermal part, and no spin–orbit coupling. The cell is neutral, and the surface has no defects but those named."}, "known_errors": ["Against 5 measured barriers along steps, r²SCAN+rVV10's median error is 35% (0.27 eV), and against 10 measured Ehrlich–Schwoebel barriers it is 0.15 eV (120% of their mean size), with 0.68 eV the worst. PBEsol's are 39% and 136%, and RPBE's 30% and 98%. Always guessing the median measured value would err by 18% and 0.05 eV (44%), so both miss our marks. It was noticed afterwards that one measured descent probably counts from a trap at the step's brink. Counted so, r²SCAN+rVV10's median error falls to 0.10 eV (85%), which still misses. Real steps have kinks, at which descent can be easier. On flat faces, mostly of metals, r²SCAN+rVV10's barriers have a median error of 26% against 87 measurements, which misses our mark of 20%.", "Against 26 measured adsorption energies of metal atoms, nearly all on metals, r²SCAN+rVV10's median error is 26% (0.53 eV; always guessing the measured median gives 15%), and it binds too strongly in 21. That misses our mark of 10%.", "A harder search from other starts, begun on another potential, was made for 7 random cases of this sort (1 slower one had not ended, and may do worse). It changed none of 27 barriers by over 0.03 eV, and 1 more had a value in only one of the searches. Rearranged structures are only met by chance, and it met one over 0.1 eV below the usual search's lowest in none of those cases.", "In 4 random cases at steps, one more layer with a finer k-mesh and more vacuum changed barriers by a mean of 0.02 eV (4% of their mean size) and at most 0.05 eV, and adsorption energies by a mean of 0.01 eV (1% or less of their mean size) and at most 0.01 eV. It changed one case's Ehrlich–Schwoebel barriers by more, from +0.09 to -0.06 eV by a hop, and from -0.07 to -0.16 by exchange. Wider terraces weren't tried. "], "meanings": "An adsorption energy is from the clean slab and the free atom, and is negative where the atom binds. The terrace's hop runs along the step, between the first and second rows behind the edge's own. A barrier for descending counts from the lowest site at the brink, or from the terrace's if the brink has none. An Ehrlich–Schwoebel barrier is the descent's saddle less that of the terrace's hop. In an exchange the adatom takes the place of an atom of the edge, and pushes it out to the step's foot. Exchange on the terrace and along the foot isn't covered, though on some (100) faces it is the terrace's easier move.", "energies_eV": {"barrier for hopping on the terrace": {"r²SCAN+rVV10": 0.027, "PBEsol": 0.026, "RPBE": 0.022}, "barrier for hopping along the step's foot": {"r²SCAN+rVV10": 0.159, "PBEsol": 0.156, "RPBE": 0.15}, "barrier for descending by a hop": {"r²SCAN+rVV10": 0.488, "PBEsol": 0.472, "RPBE": 0.374}, "Ehrlich–Schwoebel barrier, by a hop": {"r²SCAN+rVV10": 0.494, "PBEsol": 0.475, "RPBE": 0.365}, "barrier for descending by exchange": {"r²SCAN+rVV10": 0.574, "PBEsol": 0.57, "RPBE": 0.423}, "Ehrlich–Schwoebel barrier, by exchange": {"r²SCAN+rVV10": 0.581, "PBEsol": 0.572, "RPBE": 0.413}, "energy at the step's foot, from the terrace": {"r²SCAN+rVV10": -0.492, "PBEsol": -0.502, "RPBE": -0.432}, "adsorption energy at the step's foot": {"r²SCAN+rVV10": -2.551, "PBEsol": -2.463, "RPBE": -1.772}}, "agreement_between_methods": ["The barrier for hopping along the step's foot spans 0.009 eV among these 3 methods, or 6% of their mean size.", "The adsorption energy at the step's foot spans 0.779 eV among these 3 methods, or 34% of their mean size.", "Of descent by a hop and descent by exchange, descent by a hop is lower in r²SCAN+rVV10, PBEsol and RPBE.", "They agree on the sign of each energy that more than one of them gives."], "rates_per_second": {"about": "At 25, 100, 250 and 400 °C, for crossing one copy of that saddle from the site that its barrier counts from, by transition-state theory with no tunnelling or recrossing. Every method takes r²SCAN+rVV10's prefactors, which treat the adatom alone, on a held slab, as a quantum harmonic oscillator. The prefactors haven't been checked against measurements, and an error of 0.1 eV in a barrier changes a rate 49-fold at 25 °C and 5.6-fold at 400 °C.", "hopping on the terrace": {"prefactor": "1.9e12, 1.9e12, 1.9e12, 1.9e12 (from vibrations of 2.4, 2.9 and 7.5 THz at the site, and 3.6 and 7.5 THz across the saddle)", "note": "The barrier is under 3 kT from 25 °C in r²SCAN+rVV10, PBEsol and RPBE. The motion is then no longer by separate hops, and the rate is only a scale.", "r²SCAN+rVV10": "6.8e11, 8.4e11, 1.1e12, 1.2e12", "PBEsol": "7.0e11, 8.6e11, 1.1e12, 1.2e12", "RPBE": "8.2e11, 9.8e11, 1.2e12, 1.3e12", "fastest_over_slowest": "1.2, 1.2, 1.1, 1.1"}, "hopping along the step's foot": {"prefactor": "3.7e12, 3.7e12, 3.7e12, 3.7e12 (from vibrations of 3.3, 5.4 and 7.0 THz at the site, and 4.6 and 7.3 THz across the saddle)", "note": "The barrier is under 3 kT from 400 °C in r²SCAN+rVV10, PBEsol and RPBE. The motion is then no longer by separate hops, and the rate is only a scale.", "r²SCAN+rVV10": "7.6e9, 2.6e10, 1.1e11, 2.4e11", "PBEsol": "8.5e9, 2.9e10, 1.2e11, 2.5e11", "RPBE": "1.1e10, 3.5e10, 1.3e11, 2.8e11", "fastest_over_slowest": "1.4, 1.3, 1.2, 1.2"}, "descending by a hop": {"prefactor": "2.5e12, 2.4e12, 2.4e12, 2.4e12 (from vibrations of 1.9, 3.3 and 7.5 THz at the site, and 3.1 and 6.4 THz across the saddle)", "r²SCAN+rVV10": "1.4e4, 6.3e5, 4.8e7, 5.4e8", "PBEsol": "2.6e4, 1.0e6, 6.9e7, 7.1e8", "RPBE": "1.2e6, 2.2e7, 6.0e8, 3.8e9", "fastest_over_slowest": "85, 35, 13, 7.1"}, "descending by exchange": {"prefactor": "1.9e12, 1.9e12, 1.9e12, 1.9e12 (assumed to be that for hopping on the terrace, so these rates may be tenfold off or more)", "r²SCAN+rVV10": "3.8e2, 3.4e4, 5.7e6, 9.8e7", "PBEsol": "4.5e2, 3.9e4, 6.3e6, 1.0e8", "RPBE": "1.4e5, 3.8e6, 1.6e8, 1.3e9", "fastest_over_slowest": "3.6e2, 1.1e2, 28, 14"}}, "sites_and_saddles_in_r²SCAN+rVV10": {"terrace site": {"nearest_neighbours_A": "1 Cu at 2.52, 1 Cu at 2.53, 1 Cu at 2.58", "distance_beyond_the_edge's_row_A": -3.66, "height_over_the_edge's_row_A": 2.12, "most_displaced_atom_of_the_slab": "Cu, by 0.05 Å", "adatom's_Bader_charge_e": 1.11, "adatom's_Hirshfeld_moment_muB": 0.0, "change_in_the_work_function_eV": -0.79, "atoms_around_the_adatom_A": "Mg 0.00 0.00 0.00; Cu 1.28 0.19 -2.17; Cu -1.28 0.19 -2.17; Cu 0.00 -1.94 -1.70; Cu 0.00 2.30 -2.49; Cu 2.51 -1.91 -1.66; Cu -2.51 -1.91 -1.66"}, "saddle on the terrace": {"energy_over_the_terrace_site_eV": 0.027, "nearest_neighbours_A": "1 Cu at 2.47, 1 Cu at 2.48, 1 Cu at 2.87", "distance_beyond_the_edge's_row_A": -3.18, "height_over_the_edge's_row_A": 2.11, "most_displaced_atom_of_the_slab": "Cu, by 0.09 Å", "adatom's_Bader_charge_e": 1.1, "adatom's_Hirshfeld_moment_muB": 0.0, "change_in_the_work_function_eV": -0.8, "adatom's_rough_share_of_the_motion_along_the_path": 0.98, "atoms_around_the_adatom_A": "Mg 0.00 0.00 0.00; Cu 0.58 0.68 -2.30; Cu -0.73 -1.50 -1.84; Cu 1.79 -1.42 -1.73; Cu -1.93 0.65 -2.16; Cu 3.07 0.67 -2.20; Cu 0.55 -3.54 -1.43; Cu -0.70 2.78 -2.61; Cu -3.23 -1.45 -1.77; Cu 0.55 -1.19 -3.95"}, "site at the brink": {"energy_over_the_terrace_site_eV": 0.034, "nearest_neighbours_A": "2 Cu at 2.50, 1 Cu at 2.66", "distance_beyond_the_edge's_row_A": -1.64, "height_over_the_edge's_row_A": 2.11, "most_displaced_atom_of_the_slab": "Cu, by 0.06 Å", "adatom's_Bader_charge_e": 1.08, "adatom's_Hirshfeld_moment_muB": 0.0, "change_in_the_work_function_eV": -0.82, "atoms_around_the_adatom_A": "Mg 0.00 0.00 0.00; Cu -1.29 0.06 -2.14; Cu 1.30 0.06 -2.13; Cu 0.00 -2.02 -1.73; Cu 0.00 2.15 -2.47; Cu -2.50 -2.02 -1.72; Cu 2.51 -2.02 -1.72; Cu -2.52 2.17 -2.52; Cu 2.53 2.17 -2.52"}, "saddle of the descent by a hop": {"energy_over_the_terrace_site_eV": 0.521, "nearest_neighbours_A": "1 Cu at 2.52, 1 Cu at 2.53", "distance_beyond_the_edge's_row_A": 1.14, "height_over_the_edge's_row_A": 1.85, "most_displaced_atom_of_the_slab": "Cu, by 0.03 Å", "adatom's_Bader_charge_e": 0.86, "adatom's_Hirshfeld_moment_muB": 0.0, "change_in_the_work_function_eV": -0.73, "adatom's_rough_share_of_the_motion_along_the_path": 0.98, "atoms_around_the_adatom_A": "Mg 0.00 0.00 0.00; Cu 1.25 0.76 -2.05; Cu -1.27 0.76 -2.05; Cu -0.01 2.86 -2.37; Cu 1.25 -1.19 -3.60; Cu -1.27 -1.19 -3.60"}, "saddle of the descent by exchange": {"energy_over_the_terrace_site_eV": 0.607, "nearest_neighbours_A": "1 Cu at 2.51, 1 Cu at 2.54, 1 Cu at 2.58, 1 Cu at 2.89", "distance_beyond_the_edge's_row_A": -0.62, "height_over_the_edge's_row_A": 1.63, "most_displaced_atom_of_the_slab": "Cu, by 1.27 Å, with its neighbours 1 Cu at 2.25, 1 Cu at 2.35, 1 Mg at 2.51, 1 Cu at 2.61, 1 Cu at 2.63 Å", "adatom's_Bader_charge_e": 1.21, "adatom's_Hirshfeld_moment_muB": 0.0, "change_in_the_work_function_eV": -0.57, "adatom's_rough_share_of_the_motion_along_the_path": 0.23, "atoms_around_the_adatom_A": "Mg 0.00 0.00 0.00; Cu -0.62 -2.04 -1.32; Cu 1.22 1.23 -1.86; Cu -1.33 1.22 -1.84; Cu 2.35 -0.89 -1.42; Cu -2.62 -0.82 -1.36; Cu 1.18 -0.74 -3.52; Cu -1.28 -0.74 -3.48; Cu -0.05 3.29 -2.24"}, "site at the step's foot": {"energy_over_the_terrace_site_eV": -0.492, "nearest_neighbours_A": "1 Cu at 2.56, 2 Cu at 2.62, 1 Cu at 2.70, 1 Cu at 2.71", "distance_beyond_the_edge's_row_A": 2.43, "height_over_the_edge's_row_A": 0.18, "most_displaced_atom_of_the_slab": "Cu, by 0.04 Å", "adatom's_Bader_charge_e": 1.32, "adatom's_Hirshfeld_moment_muB": 0.0, "change_in_the_work_function_eV": -0.42, "atoms_around_the_adatom_A": "Mg 0.00 0.00 0.00; Cu 0.00 -1.76 -1.86; Cu 1.28 0.39 -2.24; Cu -1.29 0.39 -2.24; Cu 1.25 2.32 -0.62; Cu -1.25 2.32 -0.62; Cu 2.50 -1.72 -1.81; Cu -2.51 -1.72 -1.81; Cu 0.00 2.55 -2.73"}, "saddle along the step's foot": {"energy_over_the_terrace_site_eV": -0.333, "nearest_neighbours_A": "1 Cu at 2.47, 1 Cu at 2.65, 2 Cu at 2.69", "distance_beyond_the_edge's_row_A": 2.69, "height_over_the_edge's_row_A": 0.16, "most_displaced_atom_of_the_slab": "Cu, by 0.12 Å", "adatom's_Bader_charge_e": 1.27, "adatom's_Hirshfeld_moment_muB": 0.0, "change_in_the_work_function_eV": -0.46, "adatom's_rough_share_of_the_motion_along_the_path": 0.96, "atoms_around_the_adatom_A": "Mg 0.00 0.00 0.00; Cu 0.00 0.68 -2.37; Cu 0.00 2.56 -0.68; Cu -1.25 -1.48 -1.86; Cu 1.25 -1.48 -1.86; Cu -2.51 0.65 -2.23; Cu 2.51 0.65 -2.23; Cu -2.49 2.57 -0.67; Cu 2.50 2.57 -0.67; Cu 0.00 -3.58 -1.44; Cu -1.26 2.82 -2.77; Cu 1.27 2.82 -2.77"}}, "clean_surface": {"work_function_eV": {"r²SCAN+rVV10": 4.75, "PBEsol": 4.77, "RPBE": 4.43}}, "free_atom": {"moment_muB": {"r²SCAN+rVV10": 0.0, "PBEsol": 0.0, "RPBE": 0.0}}, "run_times": ["r²SCAN+rVV10 relaxation of a bulk metal in the DFT code (1 atoms): 8 s on 8 vCPUs (AMD EPYC).", "r²SCAN+rVV10 relaxation of a clean slab (80 atoms): 405 s on 16 vCPUs (AMD EPYC).", "search for sites and paths on the learned potential PET-MAD-S v1.6.0 (81 atoms): 174 s on 8 vCPUs (Intel Xeon).", "r²SCAN+rVV10 single points that steer the search in the DFT code, 5 runs (81 atoms): 10 to 20 s each on one H100.", "search for sites and paths on the learned potential PET-MAD-S v1.6.0, corrected to the DFT points so far, 3 runs (81 atoms): 134 to 418 s each on 8 vCPUs (AMD EPYC, Intel Xeon).", "r²SCAN+rVV10 points that settle a minimum, and its search for lower states, in the DFT code, 3 runs (81 atoms): 40 to 49 s each on one H100.", "r²SCAN+rVV10 points that settle a saddle, and its search for lower states, in the DFT code, 4 runs (81 atoms): 43 to 62 s each on one H100.", "r²SCAN+rVV10 single point of a clean slab, with the search for lower states, in the DFT code (80 atoms): 380 s on 16 vCPUs (AMD EPYC).", "r²SCAN+rVV10 states of a free atom in the DFT code (1 atoms): 36 s on 8 vCPUs (AMD EPYC).", "r²SCAN+rVV10 single points for the adatom's vibrations in the DFT code, 6 runs (81 atoms): 20 to 29 s each on one H100.", "PBEsol relaxation of a bulk metal in the DFT code (1 atoms): 7 s on 8 vCPUs (AMD EPYC).", "PBEsol relaxation of a clean slab, 2 runs (80 atoms): 28 to 211 s each on 16 vCPUs (AMD EPYC).", "PBEsol single point of a clean slab, with the search for lower states, in the DFT code (80 atoms): 246 s on 16 vCPUs (AMD EPYC).", "PBEsol states of a free atom in the DFT code (1 atoms): 6 s on 8 vCPUs (AMD EPYC).", "PBEsol points that settle a minimum, and its search for lower states, in the DFT code, 3 runs (81 atoms): 25 to 47 s each on one H100.", "PBEsol points that settle a saddle, and its search for lower states, in the DFT code, 4 runs (81 atoms): 28 to 44 s each on one H100.", "RPBE relaxation of a bulk metal in the DFT code (1 atoms): 6 s on 8 vCPUs (AMD EPYC).", "RPBE relaxation of a clean slab, 2 runs (80 atoms): 34 to 251 s each on 16 vCPUs (AMD EPYC).", "RPBE single point of a clean slab, with the search for lower states, in the DFT code (80 atoms): 239 s on 16 vCPUs (AMD EPYC).", "RPBE states of a free atom in the DFT code (1 atoms): 7 s on 8 vCPUs (AMD EPYC).", "RPBE points that settle a minimum, and its search for lower states, in the DFT code, 3 runs (81 atoms): 28 to 35 s each on one H100.", "RPBE points that settle a saddle, and its search for lower states, in the DFT code, 4 runs (81 atoms): 33 to 47 s each on one H100."]}